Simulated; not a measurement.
{"formula": "AgZn2GaSe4", "space_group": "I-42m", "property": "point defect", "of": {"defect": "Ag vacancy"}, "method": {"name": "r²SCAN supercell at one k-point, searched from several starting structures in PBEsol, corrected for its size, and set against HSE06's band edges", "program": "VASP 6.6.1, with our DFT code for the band edges and the permittivity, and pydefect 0.10.1 for the correction", "known_error": "This sort of defect wasn't checked systematically, but donors' levels deeper than 0.1 eV were 0.4 eV from measured ones on average, and anion vacancies' 0.6 eV; formation energies were 0.5 eV off for Schottky and Frenkel pairs, nearly all in halides, and a like calculation of neutral oxygen vacancies was 0.8 eV off."}, "notes": ["Charges from +1 to −1 were calculated, in a supercell of 48 atoms whose images lie 10.8 Å apart. There, at one mean-value k-point, away from Γ, VASP relaxed eight defect structures with PBEsol, and then, with r²SCAN, the best at each charge that the defect held. A relaxation stops, often at its first step in the second functional, once it is predicted to gain under 4 meV more in the first or 8 meV in the second, and that gain is counted. One that runs out of steps may have up to 50 meV left. The size correction (after Kumagai and Oba) uses a static permittivity of 10.0 to 10.1 by axis.", "Only the nearest neighbours are listed, so longer bonds may be left out.", "The remaining notes are on the crystal's structure and ground state.", "r²SCAN puts Cu's and Ag's filled d levels too high, so such a compound's gap is typically 0.6 to 1.1 eV too narrow, and can close."], "caution": "The crystal's structure or ground state is in some doubt; see the notes after the results.", "structure": {"cell": {"a": 5.823, "c": 11.212}, "sites": [["Ag", "2a", 0, 0, 0], ["Zn", "4d", 0, 0.5, 0.25], ["Ga", "2b", 0, 0, 0.5], ["Se", "8i", 0.2346, 0.2346, 0.3707]], "relaxed_in": "r²SCAN", "starting_structure": "a calculated one from the Materials Project"}, "values": {"host_band_gap_eV": 1.84, "stable_charges": [0, -1], "transition_levels": [{"charges": "0/-1", "above_valence_band_eV": 0.06, "below_conduction_band_eV": 1.77, "kind": "shallow acceptor"}], "formation_energy_with_fermi_level_at_valence_band_top_eV": {"+1": 1.06, "0": 1.04, "-1": 1.1}, "formation_energy_with_fermi_level_in_mid_gap_eV": 0.18, "growth_for_these_energies": {"favours_the_defect": "most", "chemical_potentials_from_elements_at_0_K_eV": {"Ag": -0.32}, "in_equilibrium_with": ["the phases into which the crystal would decompose, in its place", "elemental Se", "solid ZnSe from the Materials Project", "solid AgGaSe₂ from the Materials Project", "solid ZnGa₂Se₄ from the Materials Project"]}, "opposite_growth": {"chemical_potentials_from_elements_at_0_K_eV": {"Ag": 0.0}, "in_equilibrium_with": ["the phases into which the crystal would decompose, in its place", "elemental Ag"], "adds_to_formation_energy_eV": 0.32}}, "ground_state": {"method": "r²SCAN", "program": "our DFT code", "energy_above_hull_meV_per_atom": 9, "magnetic_order": "none"}, "notes_on_the_results": {"notes": ["Aligned by the mean electrostatic potential, HSE06's valence-band top lies 0.36 eV below r²SCAN's, and its conduction-band bottom 0.22 eV above r²SCAN's, whose gap is 1.25 eV with the supercell's settings. Unless it is said below, a deep level stays put while those edges move, so its depth changes by that edge's shift.", "The level (0/−1) is shallow: no deeper state of its hole was found by a search that began in PBEsol, and a hydrogen-like model with a calculated band mass of 0.48 free-electron masses binds it by roughly 0.064 eV. No positive state was found to be stable in the gap (though +1 misses by only 0.02 eV).", "At a charge of −1, its 4 nearest Se (at first 2.62 Å away) move about 0.2 Å inwards.", "At a charge of +1 it or the atoms near it can rearrange, but the best such structure that was found misses being stable by 0.02 eV where it comes nearest: one Se atom nearby moves 1.0 Å towards the site, and then has 1 Se at 2.41 Å, 1 Ga at 2.50 Å and 1 Zn at 2.55 Å, while one other Se atom moves 0.9 Å towards the site.", "These energies put the crystal 9 meV per atom above its competing phases of other formulas, which is within the functional's error, so it is taken as level with them, which narrows the chemical potentials' range or fixes them.", "With the Fermi level less than 0.73 eV below the conduction-band bottom its energy is below zero, so it would form until it had pushed the Fermi level back.", "The remaining notes are on the crystal's structure and ground state.", "Learned potentials relaxed some other structures of this formula and put them higher, and DFT didn't calculate them, so one may still be lower."]}, "run_times": {"this_property": ["Our DFT code, r²SCAN single point (8 atoms, 75 k-points): 5 s on 4 vCPUs (Intel Xeon 6975P-C).", "Our DFT code, HSE06 single point (8 atoms, 75 k-points): 35 s on 16 vCPUs (AMD EPYC).", "Our DFT code, r²SCAN single point with band energies (8 atoms, 5×5×5 k-mesh, bands at 4 k-points): 9 s on 4 vCPUs (AMD EPYC).", "Our DFT code, r²SCAN DFPT Γ-point phonons, permittivity and Born charges with their ground state (8 atoms, 147 k-points, 8×8×8 k-mesh for the density and further k-points of its own for the field's response): 74 s on 16 vCPUs (AMD EPYC).", "pydefect, finite-size charge corrections, 7 runs: 2 to 3 s each on 4 vCPUs, summing to 15 s.", "Its runs, timed or not, include those on the perfect crystal, and any on an element, but not those behind its hull of competing phases."]}}